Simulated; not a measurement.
{"formula": "BaMg(CO3)2", "space_group": "R-3c", "property": "Seebeck coefficient against doping and temperature", "of": {"carriers": "holes"}, "method": {"name": "Boltzmann equation at a constant relaxation time, on r²SCAN's bands with spin–orbit coupling", "program": "The DFT code and BoltzTraP2 26.3.1", "known_error": "In our only tests with gaps over 1 eV in r²SCAN, on three oxides and TiCoSb, whose gaps reach 2.2 eV, it fell short of all 14 measured coefficients, typically by a third. Our checks add no k-points between the lines that a note describes, so a value can occasionally be off by several times what they show, above all where many bands cross near an edge, as in a supercell."}, "notes": ["Each mass is that of one parabolic band with as many holes and the same conductivity or Seebeck coefficient.", "The values without an axis are for grains of all orientations side by side.", "While one sign of carrier conducts, the coefficient depends on how the relaxation time changes with energy, and not on its length. The second set of values has scattering in proportion to the density of states, which in doped crystals missed measurements by more, nearly always falling short, and sometimes had the wrong sign.", "Doping only moves the Fermi level in the static crystal's bands, which is crude at 10²¹ per cm³. Phonon drag and polarons are left out, and whether the crystal can be so doped or so heated isn't calculated.", "The remaining notes are on the crystal's structure and ground state.", "The gap in r²SCAN is typically 20 to 30% too narrow, by our tests."], "caution": "Some of these results are doubtful; see the notes after them.", "structure": {"cell": {"a": 5.025, "c": 33.489}, "sites": [["Ba", "6a", 0, 0, 0.25], ["Mg", "6b", 0, 0, 0], ["C", "12c", 0, 0, 0.1306], ["O", "36f", 0.0418, 0.4821, 0.2962]], "relaxed_in": "r²SCAN", "starting_structure": "a calculated one from the Materials Project"}, "values": {"net_doping_per_cm3": [1e+18, 1e+19, 1e+20, 1e+21], "seebeck_coefficient_microvolt_per_K": {"300 K": [629, 431, 238, 84], "600 K": [721, 523, 327, 148], "900 K": [774, 576, 379, 190]}, "seebeck_coefficient_with_scattering_by_density_of_states_microvolt_per_K": {"300 K": [580, 383, 192, 47], "600 K": [665, 467, 271, 93], "900 K": [714, 515, 318, 130]}, "seebeck_coefficient_by_axis_microvolt_per_K": {"a": {"300 K": [631, 433, 240, 86], "600 K": [725, 527, 330, 151], "900 K": [778, 580, 383, 194]}, "c": {"300 K": [616, 418, 225, 67], "600 K": [696, 497, 301, 115], "900 K": [740, 541, 344, 152]}}, "conductivity_over_relaxation_time_1e18_per_ohm_m_s": {"300 K": [0.01, 0.1, 1.0, 9.5], "600 K": [0.0095, 0.095, 0.94, 8.7], "900 K": [0.0083, 0.083, 0.82, 7.6]}, "conductivity_over_relaxation_time_by_axis_1e18_per_ohm_m_s": {"a": {"300 K": [0.014, 0.14, 1.3, 13], "600 K": [0.013, 0.13, 1.2, 12], "900 K": [0.011, 0.11, 1.1, 10]}, "c": {"300 K": [0.0042, 0.042, 0.4, 3.2], "600 K": [0.0033, 0.033, 0.32, 2.6], "900 K": [0.0025, 0.025, 0.24, 2.0]}}, "fermi_level_below_the_valence_band_top_eV": {"300 K": [-0.12, -0.06, 0.0, 0.12], "600 K": [-0.31, -0.19, -0.06, 0.09], "900 K": [-0.51, -0.34, -0.15, 0.05]}, "conductivity_mass_in_electron_masses": {"300 K": [2.7, 2.7, 2.7, 3.0], "600 K": [3.0, 3.0, 3.0, 3.2], "900 K": [3.4, 3.4, 3.4, 3.7]}, "seebeck_mass_in_electron_masses": {"300 K": [2.9, 2.9, 2.9, 2.9], "600 K": [2.9, 2.9, 2.9, 3.0], "900 K": [2.9, 2.9, 2.9, 2.9]}, "highest_power_factor_over_relaxation_time_1e10_W_per_m_K2_s": {"300 K": 7.5, "600 K": 19, "900 K": 28}, "doping_at_that_power_factor_per_cm3": {"300 K": 4e+20, "600 K": 1e+21, "900 K": 1e+21}, "seebeck_coefficient_at_that_power_factor_microvolt_per_K": {"300 K": 137, "600 K": 148, "900 K": 190}, "gap_of_these_bands_eV": 4.98}, "ground_state": {"method": "r²SCAN", "program": "dft", "energy_above_hull_meV_per_atom": 1, "magnetic_order": "none"}, "notes_on_the_results": {"notes": ["The bands have a gap of 4.98 eV, against a gap of 4.98 eV without spin–orbit coupling.", "Within 0.3 eV of their top, the valence bands have maxima at Γ (one valley) and at the zone-boundary point k = (0, 0, 1.5) (one valley, 0.05 eV lower). Here k is in the reciprocal axes of the conventional cell. Valleys with a barrier of under 15 meV between them count as one. Where two bands cross, the interpolation can make the crossing look like a valley.", "The sums count the calculated bands' states within 1.2 eV of the band edges, with BoltzTraP2's limit on the Fermi function's argument (fd._FD_XMAX) set to 60. For the second set, our script finds the mean squared velocity at each energy in bins of 0.005 meV, on up to eight randomly shifted k-meshes.", "BoltzTraP2 interpolated the bands from 339 k-points that symmetry leaves distinct, and misses further points near the edges by about 1 meV. The crystal's lattice planes lie up to 11.2 Å apart, so each k-point near a band edge was put on a line of 12 across the zone, at right angles to those planes. As a check, the sums were repeated with lines of half as many, and with a Fourier series that is smoother from one line to the next, each time with other random shifts. That changes the given tables of Seebeck coefficients and conductivities by 3% or less, with a coefficient's size taken as at least 86 μV/K and at most 500.", "The highest power factor is sought among the dopings of 10¹⁷ to 10²¹ per cm³ that give the coefficient the carriers' own sign, and leave the Fermi level within 0.5 eV of the gap. At 600 and 900 K it is still rising at one of those limits.", "The remaining notes are on the crystal's structure and ground state.", "The crystal's relaxation began in space group C2/c with 20 atoms in the primitive cell, and ended within 0.03 Å of the higher symmetry of space group R-3c."]}, "run_times": {"this_property": ["r²SCAN+SOC single point with band energies, 2 runs (20 atoms, 36 k-points): 20 s (bands at 53 k-points) and 32 s (bands at 80 k-points) on 16 vCPUs (AMD EPYC).", "r²SCAN+SOC single point with band energies (20 atoms, 36 k-points, bands at 236 k-points): 2.5 min on 16 vCPUs (Intel Xeon).", "BoltzTraP2, band interpolation and Boltzmann transport, 3 runs (20 atoms, 9 bands): from 36 s (339 irreducible k-points) to 44 s (174 irreducible k-points) on 4 vCPUs (AMD EPYC), summing to 2.0 min.", "BoltzTraP2, band interpolation and search for valleys (20 atoms, 9 bands, 109 irreducible k-points): 2 s on 4 vCPUs (Intel Xeon).", "Together these used 61 vCPU-minutes."]}}